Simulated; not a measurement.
{"formula": "Co2TiGa", "space_group": "Fm-3m", "property": "surface energy and work function", "of": {"face": "(1 1 1)", "termination": "half a plane of Ti, with Co at 0.84 Å beneath it as cut"}, "method": {"name": "r²SCAN on a slab", "program": "dft", "known_error": "In our r²SCAN tests on four faces of Fe and Ni, work functions were 0.25 to 1.0 eV too low, and Fe's mean surface energy matched measurement; other magnets' are untested."}, "notes": ["The slab was started in the crystal's magnetic order, and no other was tried at the face.", "The surface stress is rough: in our test on one face of a metal, it went from 0.8 to 1.9 N/m with the mesh and the thickness.", "The moments are sizes, for each element's outermost atoms, however deep those lie. Each is within a sphere whose radius is about 0.4 of its atom's shortest bond, so a change in that bond at the face changes the value by that alone.", "The cut leaves half of one plane on each side, and a face that ends in a whole plane can have very different values.", "The slab is bare and stoichiometric. A learned potential (PET-OMat) chose its cut and starting positions, from which r²SCAN relaxed it. A reconstruction may have been missed, and no other thickness was tried.", "The remaining notes are on the crystal's structure and ground state.", "r²SCAN can give a metal moments that are too large, or that the real one lacks, and can choose the wrong order."], "caution": "The crystal's structure or ground state is in some doubt; see the notes after the results.", "values": {"surface_energy_J_per_m2": 2.8, "work_function_eV": 3.25, "tensile_surface_stress_averaged_over_directions_N_per_m": 1.8, "outer_atoms_move_out_from_slab_middle_A": {"Ti": -0.17}, "moment_within_spheres_of_topmost_atoms_μB": {"Co": {"least": 0.69, "greatest": 1.61}}, "their_moment_within_spheres_in_the_crystal_μB": {"Co": 1.17}}, "structure": {"cell": {"a": 5.817}, "sites": [["Co", "8c", 0.25, 0.25, 0.25], ["Ti", "4a", 0, 0, 0], ["Ga", "4b", 0.5, 0.5, 0.5]], "relaxed_in": "r²SCAN", "starting_structure": "a measured one from the Crystallography Open Database", "slab": {"atoms": 64, "thickness_A": 13.4, "surface_cell": {"a": 4.16, "b": 14.07, "gamma": 90.0}}}, "ground_state": {"method": "r²SCAN", "program": "dft", "energy_above_hull_meV_per_atom": 0, "magnetic_order": "antiferromagnetic"}, "notes_on_the_results": {"notes": ["The cut breaks 27.3 Co–Ti (2.52 Å), 20.5 Co–Co (2.84 to 2.94 Å), 20.5 Ti–Ga (2.84 to 2.94 Å) and 13.7 Co–Ga (2.52 Å) bonds per nm², for the two new faces together.", "Another cut of this face gives 2.67 J/m², as the mean of its two sides.", "Another cut of this face gives 2.7 J/m², as the mean of its two sides.", "The remaining notes are on the crystal's structure and ground state.", "In its magnetic order, a distortion strains the crystal by up to 2.5%, which is averaged out in the structure that is given."]}, "run_times": {"this_property": ["The learned potential PET-OMat, first guess at the structure, which DFT may not use (8 atoms): 6 s on 4 vCPUs (Intel Xeon).", "The learned potential PET-OMat, screening and relaxations of candidate slabs, 3 runs (at most 96 atoms): from 29 s (1 face) to 1.8 min (7 faces) on 16 vCPUs, summing to 3.1 min.", "r²SCAN relaxation in a fixed cell, 6 runs (spin-polarised, cell with vacuum): from 25 s (16 atoms, 81 k-points, 5 steps) to 4.5 min (64 atoms, 27 k-points, 6 steps) on 16 vCPUs, summing to 14 min.", "r²SCAN single point, 10 runs (spin-polarised): from 23 s (16 atoms, 1,200 k-points) to 5.9 min (32 atoms, 104 k-points, cell with vacuum) on 16 vCPUs, summing to 17 min.", "r²SCAN single point (8 atoms, 2,080 k-points, spin-polarised): 1.8 min on 4 vCPUs (Intel Xeon 6975P-C).", "Together these used 9.3 vCPU-hours.", "These runs were for 6 cuts of its faces together."]}}